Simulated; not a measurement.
{"formula": "CdVI4", "space_group": "C2/m", "property": "relaxed structure and formation energy", "method": {"name": "r²SCAN+U+rVV10 (U = 1 eV on V)", "program": "our DFT code", "known_error": "On oxides and halides with a U in our tests, it missed measured formation enthalpies by 0.03 eV per atom and volumes by 2% on average. Its competing phases and elements may have used any of our builds. Put on one zero, their energies agreed within 0.13 meV per atom in nine of ten, but about one magnetic run in fifty ended in another state."}, "notes": ["A learned potential took the relaxation's first steps, and DFT finished it. No distortion of lower symmetry was looked for, except any that an order of spins or orbitals brings, so the crystal may be unstable against one.", "The values with spin–orbit coupling rest on a further run, with no atom moved and the spins started along c. All the others leave it out. In our tests on six compounds, our DFT code and VASP differed by 0.01 eV per atom on average in the coupling's effect on the formation energy.", "The hull is built from a list of measured and predicted phases of these elements, in the same method. Most of those were relaxed by a learned potential and then loosely by DFT, which in a few left the potential's cell as it was.", "The energies of the metals with a U, and of O₂, F₂ and Cl₂, each have a shift that is fitted to measured formation enthalpies.", "A label such as I1 counts that element's sites, in the structure's order.", "The formation energy is relative to hcp Cd, V's fitted energy and solid I₂.", "Our list of phases has no other structure of this formula, so none was compared.", "Its gap is called direct or indirect in the zone of the magnetic cell, which is twice as large as the crystal's primitive cell and folds its bands.", "In our tests on five chlorides and bromides, the gap in r²SCAN with a U was up to 1.5 eV too narrow.", "r²SCAN+U+rVV10 can choose the wrong magnetic order, or give one to a crystal that really has none."], "structure": {"cell": {"a": 15.448, "b": 4.169, "c": 7.261, "beta": 118.2}, "sites": [["Cd", "2a", 0, 0, 0], ["V", "2d", 0, 0.5, 0.5], ["I", "4i", 0.1204, 0, 0.4648], ["I", "4i", 0.3768, 0, 0.0551]], "relaxed_in": "r²SCAN+U+rVV10 (U = 1 eV on V)", "before_relaxation": {"source": "a calculated one from the Alexandria database", "space_group": "C2/m", "cell": {"a": 16.126, "b": 4.21, "c": 7.388, "beta": 114.8}, "sites": [["Cd", "2a", 0, 0, 0], ["V", "2d", 0, 0.5, 0.5], ["I", "4i", 0.1088, 0, 0.4492], ["I", "4i", 0.3864, 0, 0.0831]]}}, "values": {"formation_energy_eV_per_atom": -0.74, "energy_above_hull_meV_per_atom": 2, "band_gap_eV": 2.13, "gap_is_direct": false, "least_direct_gap_eV": 2.38, "density_g_per_cm3": 5.41, "volume_Å3_per_atom": 34.34, "magnetic_order": "antiferromagnetic", "kind_of_order_is_decided_in_this_method": true, "net_moment_μB_per_formula_unit": 0.0, "formation_energy_with_spin_orbit_eV_per_atom": -0.723, "band_gap_with_spin_orbit_eV": 2.09, "dimensions_of_bonding": 2, "is_polar": false, "nearest_neighbours_Å": {"V–I": 2.87, "Cd–I": 2.97}, "neighbours": {"Cd": "6 I (4 at 2.97 and 2 at 2.99 Å) [CdI₆ octahedron, angles 87 to 93°]", "V": "6 I (2 at 2.87 and 4 at 2.88 Å) [VI₆ octahedron]", "I1": "2 V at 2.88 Å and 1 Cd at 2.99 Å", "I2": "1 V at 2.87 Å and 2 Cd at 2.97 Å"}, "lowest_mixture_of_other_formulas": [{"formula": "CdI2", "space_group": "P6_3mc", "share_of_atoms": 0.5, "formation_energy_eV_per_atom": -0.71, "structure_is_from": "the Materials Project"}, {"formula": "VI2", "space_group": "P-3m1", "share_of_atoms": 0.5, "formation_energy_eV_per_atom": -0.774, "structure_is_from": "the Materials Project"}], "energy_above_that_mixture_meV_per_atom": 2}, "notes_on_the_results": {"notes": ["Through its 6 I, Cd shares edges with 2 Cd and 4 V. Through its 6 I, V shares edges with 4 Cd and 2 V.", "The strongest bonds, judged by their lengths, form layers, and the shortest contact between those is I–I at 4.17 Å.", "Occupations of the d shells' natural orbitals, out of 1 for each spin, with U = 1 eV on V: V, majority 0.99 × 2, 0.98, 0.20, 0.19 and minority 0.14, 0.13, 0.03 × 3."]}, "run_times": {"relaxation_and_ground_state": ["The learned potential PET-OMat, first guess at the structure, which DFT may not use (6 atoms): 8 s on 4 vCPUs (AMD EPYC).", "Our DFT code, r²SCAN+U+rVV10 single point, 14 runs: from 6 s (6 atoms, 36 k-points, light settings) to 14 s (6 atoms, 80 k-points, spin-polarised, light settings) on 4 vCPUs (Intel Xeon), summing to 2.6 min.", "Our DFT code, r²SCAN+U+rVV10 single point, 3 runs (12 atoms, spin-polarised, light settings): from 8 s (49 k-points) to 12 s (48 k-points) on 16 vCPUs (Intel Xeon), summing to 30 s.", "Our DFT code, r²SCAN+U+rVV10 relaxation, 5 runs (spin-polarised): from 9 s (6 atoms, 48 k-points, 2 steps) to 19 s (12 atoms, 120 k-points, 3 steps) on 16 vCPUs, summing to 70 s.", "Our DFT code, r²SCAN+U+rVV10 single point with band energies, 4 runs (12 atoms, spin-polarised): from 10 s (25 k-points, bands at 10 k-points) to 37 s (120 k-points, bands at 67 k-points) on 16 vCPUs (Intel Xeon), summing to 96 s.", "Our DFT code, r²SCAN+U+rVV10+SOC single point with band energies (12 atoms, 25 k-points, bands at 10 k-points): 26 s on 16 vCPUs (Intel Xeon).", "Together these used 70 vCPU-minutes."]}}